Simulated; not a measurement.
{"formula": "VFeRu2", "space_group": "P4/mmm", "property": "magnetic ground state among collinear orders", "method": {"name": "r²SCAN", "program": "dft", "known_error": "On metals of V to Ni other than oxides and halides in our tests, it told rightly whether a magnet has a net moment or is an antiferromagnet in 82 of 96, made strong magnets' net moments 14% too large on average, and gave moments to 13 of 22 that have no magnetic order. Its competing phases and elements may have used any of our builds. Put on one zero, their energies agreed within 0.13 meV per atom in nine of ten, but about one magnetic run in fifty ended in another state."}, "notes": ["The moments are spins alone, and a site's is that within a sphere whose radius is about 0.4 of its atom's shortest bond.", "Plain r²SCAN's moments in the antiferromagnetic metals that we tested were about right where the measured ones are large, but 1 to 2 μB too high where those are about 2 μB or less. Plain r²SCAN also gives moments, small or large, to many metals that have no magnetic order."], "caution": "Some of these results are doubtful; see the notes after them.", "structure": {"cell": {"a": 2.996, "c": 5.91}, "sites": [["V", "1a", 0, 0, 0], ["Fe", "1b", 0, 0, 0.5], ["Ru", "2h", 0.5, 0.5, 0.2449]], "relaxed_in": "r²SCAN", "starting_structure": "a calculated one from the Alexandria database"}, "values": {"magnetic_order": "antiferromagnetic", "kind_of_order_is_decided_in_this_method": true, "net_moment_μB_per_formula_unit": 0.0, "site_moments_μB": {"Fe": [3.39, -3.39], "Ru": [0.56, -0.56]}, "list_of_orders": [{"order": "the ground state's order (spins opposed in none of the Fe–Fe pairs at 3.00 Å, none at 4.24 Å and all at 5.92 Å)", "energy_meV_per_magnetic_atom": -29}, {"order": "parallel spins", "energy_meV_per_magnetic_atom": 0}, {"order": "spins opposed in all of the Fe–Fe pairs at 3.00 Å, none at 4.24 Å and all at 5.92 Å", "energy_meV_per_magnetic_atom": 29}, {"order": "spins opposed in all of the Fe–Fe pairs at 3.00 Å, none at 4.24 Å and none at 5.92 Å", "energy_meV_per_magnetic_atom": 78}]}, "ground_state": {"method": "r²SCAN", "program": "dft", "energy_above_hull_meV_per_atom": 0}, "notes_on_the_results": {"notes": ["By their coarse meshes of k-points, the list's energies can be several meV off.", "Spins are parallel out to 4.24 Å, and opposed in all of the Fe–Fe pairs at 5.91 Å and in none at 5.99 Å. The spins form alternating (001) layers, 5.9 Å apart.", "This is the lowest state found from nine collinear starts. The list's distances and energies, per Fe, are from rougher runs with fewer k-points, on the structure relaxed from parallel spins. With the two compared states relaxed and with the full k-points, this state lies 32 meV per Fe below parallel spins. The list leaves out further states, from +133 up."]}}